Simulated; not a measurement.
{"film": "amorphous In–Ga–Zn oxide (In:Ga:Zn = 2:1:3)", "defect": "an oxygen vacancy", "method": "Plane-wave PAW DFT in VASP 6.6.1, with the potentials In_d, Ga_d_GW, Zn, O and H, at 450 eV, in a periodic amorphous cell of about 72 metal atoms, made self-consistent at the one k-point (¼, ¼, ¼). Each run begins with a rough one in PBEsol, which in a charged cell gives a BRMIX warning, as it starts from neutral atoms. Every run is a single point at a structure that r²SCAN relaxed in our DFT code, in a cell that a learned potential had quenched. A defect's structure is a minimum from a search about one site. It needn't be the lowest there, nor its charge the stable one. The cell has one defect for about 100 O, and a uniform background cancels any charge. Its O are matched to the perfect film's by the least movement, which also names any vacant site, and a distance from the defect is from the nearest of that site and its H. The O K edge is the absorption of X-rays by one O's 1s electron, in the dipole approximation, as the mean of three polarisations. The cell is made self-consistent, without spin, with a whole 1s electron or half of one taken from that O and from the cell, in the meta-GGA r²SCAN or LAK. With that density held, the empty levels are found at four special k-points. A line's energy is its level, plus the cost in total energy of the whole hole in the same functional, plus one constant for each method, which puts crystalline ZnO's highest peak at 537.6 eV, the median of seven published spectra, which span 1.1 eV. Lines are Gaussians, 1 eV wide at half height, and there are no vibrations or excitations of a second electron. Everything is for 528 to 548 eV. The edge is where the cross-section first reaches 0.25 Mb, the mean energy is weighted by it, and a peak is a maximum that stands out by 3% of the highest. An initial-state shift is the depth of r²SCAN's 1s level with no hole, less the mean in the perfect cell. For that, the levels of the half of the atoms that lie furthest from the defect are aligned with the perfect cell's. The O is the hydroxyl's, or at a vacancy the one within 4 Å whose level the vacancy changes most, up or down. It's compared with the O at the same site of the perfect film. A film's spectrum would be the mean over all its O. The initial-state shifts aren't corrected for the charged defect's periodic images or background. In, Ga and Zn count as bonded to O within 2.65, 2.35 and 2.5 Å, and to H within 2.45, 2.2 and 2.25, and H to O within 1.3.", "film's_making": "The film is modelled by 7 cubic, periodic and stoichiometric cells of 162 atoms, with no surface and no hydrogen of their own. A learned potential cooled each from a melt, at 10 K/ps from 1,900 to 700 K, at no pressure. 3 more of this film's cells were dropped for beginning to crystallise. r²SCAN relaxed the cells to zero pressure, though a cube keeps a shear stress of about 1 GPa, and aged them: it put a vacancy (neutral, and +2) or a proton at each O, or a hydride beside each metal atom, relaxed, undid that and relaxed again, and kept any form that was over 0.04 eV lower with no O–O or metal–metal bond. A wider search can still find lower ones. A sputtered or ALD film isn't made so, and its structure may differ.", "known_errors": "At three sites in r²SCAN with a whole hole, a 3×3×3 mesh in place of the four k-points changed the cross-section by 1% on average, and moved the edge and peaks by at most 0.1 eV, though a faint peak can come or go. No larger cell was tried, and no second code has repeated a spectrum.", "lab_check": "Six measured peaks of crystalline β-Ga₂O₃, In₂O₃ and Mg(OH)₂ were compared with our nearest ones. On the scale that we had fixed beforehand, from the highest peaks of ZnO and MgO, r²SCAN's with a whole hole were 1.0 eV off on average, or 30% of the peaks' spacing, which misses our bar of 15%. That matched different peaks of MgO, so after seeing the spectra we set the scale here on ZnO alone. On it the miss is 0.5 eV (15%) with a whole hole in either functional, which is no fresh test. Half a hole does as well on the oxides, but gives no separate first peak in the hydroxide. The heights weren't checked, and we found no measured spectrum of a film like these or of a defect.", "series": "O K edges: oxygen vacancies in amorphous In–Ga–Zn oxide (In:Ga:Zn = 2:1:3)", "cell": {"name": "cell 2, site 161", "atoms_with_no_defect": "In24 Ga12 Zn36 O90", "side_Å": 12.63, "film's_density_g/cm³": 6.06}, "charge": "+2", "metals_about_the_vacant_site_in_the_perfect_film": "In2Zn2", "atoms_within_4_Å_of_the_defect_or_described_below,_by_their_numbers_in_this_cell,_xyz_in_Å": "the vacant site: 0.00 0.00 0.00; Zn 53: -0.40 0.24 -2.43; O 107: 1.06 -1.00 -2.02; Zn 39: -0.40 2.47 -0.08; In 22: -1.04 -0.95 2.09; O 145: 1.16 -0.94 2.20; O 150: -1.40 1.68 -1.64; O 93: -2.73 -0.55 0.53; In 18: 2.50 -1.57 0.49; O 72: 1.02 2.56 1.35; O 157: -0.94 -2.73 1.08; Zn 46: 2.04 0.96 2.14; In 2: -2.10 -2.25 -0.64; O 148: 3.09 0.46 0.55; O 143: -2.13 -0.90 -2.26; O 131: 1.45 2.63 -1.44; O 111: -1.25 0.79 3.15; In 5: -3.24 0.69 -1.21; O 149: -2.15 2.75 0.76; Ga 34: 0.57 -2.62 -2.77; O 147: -0.60 -3.49 -1.63; In 12: 3.40 1.89 -0.86", "O": "atom 145", "is": "the most changed O within 4 Å", "neighbours_(and_how_many_O_each_metal_has)": "Zn at 2.10 Å (5 O), In at 2.20 Å (5 O), In at 2.27 Å (5 O), In at 2.33 Å (6 O)", "from_the_defect_Å": 2.66, "in_the_perfect_film": "Zn at 2.02 Å (5 O), Ga at 2.07 Å (5 O), In at 2.15 Å (5 O), In at 2.25 Å (6 O)", "moved_from_there_Å": 0.81, "initial-state_shift_in_r²SCAN_eV": 0.35, "of_which_the_change_from_the_perfect_film_eV": 0.6, "absorption_in_the_perfect_film": {"cross-section_in_Mb_at_every_0.5_eV_from_528_eV": {"r²SCAN, whole hole": "0.00 0.00 0.00 0.00 0.00 0.02 0.07 0.16 0.32 0.55 0.75 0.81 0.86 0.89 0.87 0.83 0.76 0.70 0.70 0.83 0.90 0.79 0.73 0.68 0.61 0.59 0.62 0.61 0.47 0.33 0.26 0.22 0.21 0.21 0.23 0.26 0.31 0.34 0.35 0.35 0.35", "r²SCAN, half a hole": "0.00 0.00 0.00 0.00 0.02 0.06 0.13 0.23 0.37 0.56 0.69 0.74 0.77 0.87 1.00 0.98 0.86 0.76 0.84 1.01 1.01 0.98 0.94 0.85 0.79 0.81 0.92 0.84 0.60 0.42 0.32 0.28 0.27 0.26 0.29 0.32 0.36 0.37 0.38 0.38 0.37", "LAK, whole hole": "0.00 0.00 0.00 0.00 0.00 0.02 0.08 0.18 0.35 0.56 0.73 0.77 0.83 0.87 0.86 0.83 0.77 0.69 0.67 0.77 0.82 0.73 0.70 0.67 0.60 0.57 0.58 0.60 0.48 0.33 0.26 0.23 0.22 0.22 0.24 0.28 0.32 0.34 0.34 0.34 0.33"}, "peaks_in_eV_(and_Mb)": {"r²SCAN, whole hole": "534.4 (0.89), 537.9 (0.90), 541.2 (0.63)", "r²SCAN, half a hole": "535.1 (1.01), 537.7 (1.03), 541.1 (0.93)", "LAK, whole hole": "534.5 (0.87), 537.9 (0.83), 541.3 (0.61)"}, "edge_eV": {"r²SCAN, whole hole": 531.81, "r²SCAN, half a hole": 531.6, "LAK, whole hole": 531.74}, "mean_energy_eV": {"r²SCAN, whole hole": 538.32, "r²SCAN, half a hole": 538.53, "LAK, whole hole": 538.32}}, "absorption_with_the_defect": {"cross-section_in_Mb_at_every_0.5_eV_from_528_eV": {"r²SCAN, whole hole": "0.00 0.00 0.00 0.00 0.01 0.04 0.15 0.42 0.77 0.98 1.05 0.96 0.79 0.68 0.62 0.61 0.66 0.69 0.71 0.71 0.75 0.77 0.65 0.53 0.48 0.43 0.35 0.31 0.28 0.26 0.27 0.27 0.26 0.27 0.27 0.30 0.35 0.41 0.41 0.36 0.33", "r²SCAN, half a hole": "0.00 0.00 0.00 0.00 0.03 0.10 0.26 0.50 0.75 1.02 1.15 1.05 0.90 0.83 0.77 0.73 0.73 0.79 0.88 0.97 1.00 0.93 0.81 0.71 0.64 0.54 0.46 0.39 0.34 0.34 0.33 0.32 0.31 0.30 0.31 0.36 0.42 0.44 0.40 0.37 0.37", "LAK, whole hole": "0.00 0.00 0.00 0.00 0.01 0.05 0.19 0.49 0.81 0.96 1.00 0.91 0.76 0.67 0.62 0.62 0.65 0.65 0.66 0.68 0.73 0.75 0.62 0.50 0.45 0.41 0.34 0.30 0.27 0.25 0.27 0.28 0.27 0.28 0.28 0.31 0.35 0.40 0.39 0.34 0.32"}, "peaks_in_eV_(and_Mb)": {"r²SCAN, whole hole": "533.0 (1.05), 538.3 (0.78), 546.8 (0.42)", "r²SCAN, half a hole": "533.0 (1.15), 537.9 (1.00), 546.4 (0.45)", "LAK, whole hole": "532.9 (1.00), 538.3 (0.76), 546.7 (0.40)"}, "edge_eV": {"r²SCAN, whole hole": 531.23, "r²SCAN, half a hole": 530.97, "LAK, whole hole": 531.13}, "mean_energy_eV": {"r²SCAN, whole hole": 537.88, "r²SCAN, half a hole": 537.89, "LAK, whole hole": 537.83}}, "change_from_the_perfect_film_eV": {"edge": {"r²SCAN, whole hole": -0.58, "r²SCAN, half a hole": -0.63, "LAK, whole hole": -0.61}, "mean energy": {"r²SCAN, whole hole": -0.44, "r²SCAN, half a hole": -0.64, "LAK, whole hole": -0.49}}, "run_times": ["r²SCAN ground state, with core levels and field gradients, in VASP, 2 runs (161 to 162 atoms): 415 to 1,687 s each on 16 vCPUs (Intel Xeon).", "r²SCAN single point with a core hole, and its absorption at that density, in VASP, 2 runs (161 to 162 atoms): 1,606 to 2,428 s each on 16 vCPUs (AMD EPYC).", "r²SCAN single point with half a core hole, and its absorption at that density, in VASP, 2 runs (161 to 162 atoms): 1,289 to 1,910 s each on 16 vCPUs (Intel Xeon).", "LAK single point with a core hole, and its absorption at that density, in VASP, 2 runs (161 to 162 atoms): 1,580 to 1,942 s each on 16 vCPUs (AMD EPYC, Intel Xeon).", "LAK ground state, with core levels and field gradients, in VASP, 2 runs (161 to 162 atoms): 448 to 798 s each on 16 vCPUs (AMD EPYC, Intel Xeon)."]}